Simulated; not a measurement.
{"formula": "Nb3Te0.75Bi0.25", "space_group": "Pm-3n", "property": "random alloy", "of": {"alloy": "Nb3Te1-xBix", "x": 0.25}, "method": {"name": "r²SCAN on a special quasirandom cell of 64 atoms, at 0 K and without the entropy of mixing", "program": "The DFT code, and icet 4.0 for the arrangement", "known_error": "We have no test on such alloys, and in our tests on six alloys of two metals, the mixing energy missed the measured or fitted one by 17 meV per atom on average, and by 48 in Cu–Au."}, "notes": ["Neither end member was found to have moments, and the cell was calculated without spin.", "The cell holds only 4 Bi atoms, so it is a rough stand-in for a random alloy.", "The distances are means over each shared site's 12 nearest atoms.", "Our list of phases has no other structure of this formula, so none was compared."], "structure": {"cell": {"a": 5.289}, "sites": [["Nb", "6c", 0.25, 0, 0.5], [{"Te": 0.75, "Bi": 0.25}, "2a", 0, 0, 0]], "relaxed_in": "r²SCAN", "starting_structure": "one between the relaxed Nb3Te and Nb3Bi, both begun in the structure of Nb3Te, which is a measured one from the Crystallography Open Database"}, "values": {"mixing_energy_meV_per_atom": -2.8, "interaction_parameter_eV_per_shared_site": -0.059, "formation_energy_eV_per_atom": -0.188, "density_g_per_cm3": 9.58, "volume_Å3_per_atom": 18.49, "volume_above_vegards_law_percent": -0.1, "mean_nearest_neighbour_distances_Å": {"Nb–Te": 2.95, "Nb–Bi": 2.98}}, "ground_state": {"method": "r²SCAN", "program": "dft", "energy_above_hull_meV_per_atom": 19}, "notes_on_the_results": {"notes": ["Among measured and predicted phases the hull is of Nb5Te4 (I4/m), Nb and Nb3Bi (Pm-3n), and lies 22 meV per atom below the end members in this structure, from which the mixing energy is taken.", "The mixing energy takes the end members on the cell's own k-points, and would be −3.2 meV per atom with them on their usual meshes. In our tests on small cells of metals, the k-points left errors of up to 4 meV per atom in the mixing energy.", "The structure is the supercell's average, in Nb3Te's symmetry, and the atoms lie up to 0.04 Å from its sites. A learned potential took the relaxation's first steps, and DFT finished it.", "The formation energy is relative to bcc Nb, trigonal Te and rhombohedral Bi."]}, "run_times": {"this_property": ["The learned potential PET-MAD, first guess at the structure, which DFT may not use, 2 runs (8 atoms): 11 to 14 s each on 4 vCPUs.", "r²SCAN single point, 12 runs (8 atoms): from 3 s (256 k-points, light settings) to 40 s (768 k-points) on 4 vCPUs, summing to 3.2 min.", "r²SCAN single point (64 atoms, 96 k-points): 11 min on 16 vCPUs (AMD EPYC).", "r²SCAN relaxation, 2 runs (8 atoms, 256 k-points, 4 steps): 14 to 29 s each on 4 vCPUs (AMD EPYC).", "r²SCAN relaxation (64 atoms, 45 k-points, 5 steps): 21 min on 16 vCPUs (AMD EPYC).", "r²SCAN single point with band energies, 3 runs (8 atoms, 500 k-points): from 8 s to 20 s (both of those: bands at 68 k-points) on 4 vCPUs, summing to 44 s.", "r²SCAN single point with density of states (8 atoms, 128 k-points, 1,024-point k-mesh for the density of states): 6 s on 4 vCPUs (AMD EPYC).", "r²SCAN+SOC single point with density of states (8 atoms, 128 k-points, 1,024-point k-mesh for the density of states): 98 s on 4 vCPUs (Intel Xeon 6975P-C).", "The learned potential PET-MAD, relaxations of the shaken end members, with the choice of their supercell (64 atoms): 40 s on 4 vCPUs (AMD EPYC).", "icet and the learned potential PET-MAD, search for a special quasirandom structure, and its relaxation to start DFT from (64 atoms): 33 s on 4 vCPUs (AMD EPYC).", "Together these used 9.1 vCPU-hours.", "Of these, the runs added for a random alloy's supercell used 9.0 vCPU-hours.", "Its runs, timed or not, include those on its pure end members."]}}